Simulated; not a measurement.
{"material": "amorphous Al₀.₅Zr₀.₅O₁.₀₇N₀.₄₆ on GaN", "family": "amorphous insulators on GaN and silicon carbide", "design": {"channel": "GaN", "host": "Zr", "guest": "Al", "share": 0.5, "nitrogen": 0.3}, "what": "band alignment of amorphous Al₀.₅Zr₀.₅O₁.₀₇N₀.₄₆ on GaN(0001)", "method": "The line-up is the mean of 10 stacks in r²SCAN, and the insulator's edges are the median of 6 vibrating cells in dielectric-dependent PBE0. All were quenched with the learned potential PET-MAD. The channel's edges are HSE06's, with spin–orbit coupling. The code is our DFT code, but for the channel's lattice and spin–orbit shift and the permittivity, which are VASP's. The interfaces are abrupt, with no interlayer. A stack has a gap if r²SCAN gives it over 0.3 eV at its one k-point. The others are averaged in, and the barriers are unsound if they are the majority. The optical permittivity is from r²SCAN in VASP.", "check_against_measurements": {"summary": "Barriers for holes were compared with 18 photoemission values from three groups, mostly of simple oxides on GaN. A change of insulator within one group's values was 0.63 eV off, against 1.03 eV for predicting no change, but among the metal oxides alone it was hardly better than predicting no change. Barriers for electrons failed the same check (1.6 eV off, no better than no change), and oxynitrides, the interface's own dipole and the other properties are unchecked.", "properties": {"barrier for holes": {"bar": "missed, with an error in a change of 0.63 eV, where 0.5 was allowed and predicting no change gives 1.03", "least_change_taken_as_resolved": "0.65 eV"}}, "failed": {"barrier for electrons": "an error in a change of 1.63 eV, against a bar of 0.50 and 1.60 for predicting no change"}}, "known_limit": "Against 12 measured cases on GaN and SiC, ten of this method's conduction edges were within about 0.8 eV, as often high as low. MgO's was about 3 eV too low, and that of an oxide of Al and Ti 1.5 eV too high. So a change in the barrier for electrons between insulators was no better than predicting none.", "caveats": ["By our own rule, a cell is partly crystallised if its cations' strongest Bragg peak is over half a perfect crystal's. Glassy ones have 0.15 to 0.4 of it, and some lie between.", "The hybrid's gaps of these glasses can miss those of real films by about 2 eV either way. Silica's is 9.9 eV against a measured 8.9 (Afanas'ev and Stesmans, 2000), and MgO's barriers on GaN are 2.3 eV for holes and 0.1 for electrons, against a measured 1.2 and 2.8 (Supardan and colleagues, 2019)."], "against_photoemission": "This very pair wasn't compared. In the check's Al₂O₃ on GaN, the insulator's conduction edge over the channel's valence edge is 0.13 eV above the median of 3 series of measurements (whose values span 0.8 eV), and the barrier for holes is within 0.1 eV of the median of 2 series of measurements (whose values span 0.8 eV). In the check's Al₀.₆₄Ti₀.₃₆O₁.₆₈ on GaN, the insulator's conduction edge over the channel's valence edge is 1.55 eV above one group's measured value, and the barrier for holes is 0.66 eV above one group's measured value. In the check's ZrO₂ on GaN, the insulator's conduction edge over the channel's valence edge is 0.32 eV below one group's measured value, and the barrier for holes is 0.75 eV above one group's measured value. Nitrogen moves the valence edge, and this design may miss by another amount.", "percent_of_stacks_with_a_gap": 100.0, "channel_gap_ev": 3.154, "values": {"electron_barrier_ev": 1.127, "hole_barrier_ev": 0.116, "insulator_gap_ev": 4.397, "density_g_cm3": 4.339, "optical_permittivity": 4.42}, "standard_errors_of_sampling": {"electron_barrier_ev": 0.15, "hole_barrier_ev": 0.122, "insulator_gap_ev": 0.127, "density_g_cm3": 0.048, "optical_permittivity": 0.053}, "partly_crystallised_but_counted_with_the_rest": {"stacks": "0 of 10", "cells_of_the_glass": "0 of 6"}, "definitions": "The barrier for holes is the channel's valence edge less the insulator's, and that for electrons is the insulator's conduction edge less the channel's. By our own rule, the glass's valence edge passes over one filled level for every 20 anions, which in oxides usually puts it 0.2 to 0.7 eV under the highest, and with nitrogen can put it further. Its conduction edge passes over up to as many empty levels that are spread over fewer than ten atoms.", "run_times": ["r²SCAN and HSE06 on the channel's crystal in our DFT code (4 atoms): 11 s on 16 vCPUs (Intel Xeon).", "melt, quench and vibrations of the glass with PET-MAD, 6 runs (111 atoms): 904 to 1,406 s each on 4 vCPUs (Intel Xeon).", "r²SCAN relaxation of the glass in our DFT code, 6 runs (111 atoms): 122 to 848 s each on 16 vCPUs (AMD EPYC, Intel Xeon).", "levels of the glass in our DFT code, once with HSE06 and twice with dielectric-dependent PBE0, 6 runs (111 atoms): 263 to 396 s each on 16 vCPUs (AMD EPYC, Intel Xeon).", "melt and quench of the insulator on the channel with PET-MAD, 10 runs (297 atoms): 745 to 3,485 s each on 16 vCPUs (AMD EPYC, Intel Xeon).", "r²SCAN relaxation of the stack in our DFT code, 10 runs (387 atoms): 355 to 824 s each on 16 vCPUs (AMD EPYC, Intel Xeon)."]}